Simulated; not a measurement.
{"formula": "Mn2Zn3Ga", "space_group": "C2/m", "property": "magnetic ground state among collinear orders", "method": {"name": "r²SCAN", "program": "dft", "known_error": "On metals of V to Ni other than oxides and halides in our tests, it told rightly whether a magnet has a net moment or is an antiferromagnet in 82 of 96, made strong magnets' net moments 14% too large on average, and gave moments to 13 of 22 that have no magnetic order. Its competing phases and elements may have used any of our builds. Put on one zero, their energies agreed within 0.13 meV per atom in nine of ten, but about one magnetic run in fifty ended in another state."}, "notes": ["The moments are spins alone, and a site's is that within a sphere whose radius is about 0.4 of its atom's shortest bond.", "A label such as Mn1 counts that element's sites, in the structure's order.", "Plain r²SCAN's moments in the antiferromagnetic metals that we tested were about right where the measured ones are large, but 1 to 2 μB too high where those are about 2 μB or less. Plain r²SCAN also gives moments, small or large, to many metals that have no magnetic order.", "r²SCAN's large moments on Mn made several metals' volumes over 5% too large in our tests."], "caution": "Some of these results are doubtful; see the notes after them.", "structure": {"cell": {"a": 9.185, "b": 4.268, "c": 9.184, "beta": 106.13}, "sites": [["Mn", "4i", 0.1245, 0, 0.126], ["Mn", "4i", 0.3742, 0, 0.3761], ["Zn", "4i", 0.0811, 0, 0.4164], ["Zn", "4i", 0.1663, 0, 0.8378], ["Zn", "4i", 0.4156, 0, 0.0825], ["Ga", "4i", 0.3344, 0, 0.6691]], "relaxed_in": "r²SCAN", "starting_structure": "a calculated one from the Alexandria database"}, "values": {"magnetic_order": "antiferromagnetic", "kind_of_order_is_decided_in_this_method": true, "net_moment_μB_per_formula_unit": 0.0, "site_moments_μB": {"Mn1": [3.79, -3.79], "Mn2": [3.75, -3.75], "Ga": [0.03, -0.03]}, "list_of_orders": [{"order": "spins opposed in none of the Mn1–Mn1 pairs at 2.75 Å, none of the Mn1–Mn2 pairs at 2.75 Å, none of the Mn2–Mn2 pairs at 2.76 Å, all at 4.21 Å and none at 4.23 Å", "energy_meV_per_magnetic_atom": -2.5}, {"order": "the ground state's order (spins opposed in none of the Mn1–Mn1 pairs at 2.75 Å, none of the Mn1–Mn2 pairs at 2.75 Å, none of the Mn2–Mn2 pairs at 2.76 Å, half at 4.21 Å and all at 4.23 Å)", "energy_meV_per_magnetic_atom": -1.6}, {"order": "spins opposed in none of the Mn1–Mn1 pairs at 2.75 Å, none of the Mn1–Mn2 pairs at 2.75 Å, all of the Mn2–Mn2 pairs at 2.76 Å, all at 4.21 Å and none at 4.23 Å", "energy_meV_per_magnetic_atom": -0.1}, {"order": "parallel spins", "energy_meV_per_magnetic_atom": 0}, {"order": "spins opposed in all of the Mn1–Mn1 pairs at 2.75 Å, none of the Mn1–Mn2 pairs at 2.75 Å, none of the Mn2–Mn2 pairs at 2.76 Å, none at 4.21 Å and none at 4.23 Å", "energy_meV_per_magnetic_atom": 13.2}]}, "ground_state": {"method": "r²SCAN", "program": "dft", "energy_above_hull_meV_per_atom": 40}, "notes_on_the_results": {"notes": ["By their coarse meshes of k-points, the list's energies can be several meV off.", "Spins are parallel out to 2.77 Å, and opposed in half of the Mn2–Mn2 pairs at 4.22 Å and in half of the Mn1–Mn2 pairs at 4.25 Å. The spins form alternating (1 1 −1) layers, 3.7 Å apart.", "This is the lowest state found from 26 collinear starts. The list's distances and energies, per Mn, are from rougher runs with fewer k-points, on the structure relaxed from parallel spins. With the two compared states relaxed and with the full k-points, this state lies 4.6 meV per Mn below parallel spins. The order that is lowest in the list has no final run to set against this one, so the pattern of the opposed spins is in doubt. The list leaves out further states, from +12.8 up.", "By our own fit to the orders' energies, the couplings compete. So a non-collinear order, which this search leaves out, may be lower.", "In its magnetic order, a distortion strains the crystal by up to 0.6% and shifts atoms by up to 0.01 Å, which is averaged out in the structure that is given."]}}